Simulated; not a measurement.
{"formula": "K3ErBi2Te6", "space_group": "C2/m", "property": "effective masses", "method": {"name": "r²SCAN+rVV10 without spin–orbit coupling or phonons, as the bare bands' conductivity masses, averaged over each edge's carriers at 300 K", "program": "Our DFT code and BoltzTraP2 26.3.1", "known_error": "Without spin–orbit coupling, masses in compounds of Tl, Pb, Bi, Po or At can be far off, and in our tests on two lead chalcogenides were about four times the measured ones or more."}, "notes": ["A carrier's mass is the harmonic mean over directions.", "The distance to the next band is the least at one k-point, among the states within 0.1 eV of the edge.", "Spin–orbit coupling on its heavy atoms can change the masses markedly.", "Real 4f levels, which are left out, can lie within the gap, and then take the place of a band edge.", "Coordinates of k are in the reciprocal axes of the conventional cell.", "The remaining notes are on the crystal's structure and ground state.", "Er is calculated as trivalent, with its 4f electrons held in the core, so their moment and levels are left out. Its PAW file is pslibrary's, regenerated with an added f projector that was set by agreement with VASP.", "Without spin–orbit coupling, the gap in r²SCAN+rVV10 of a compound of Pb, Bi or Po can be far wider than the real one, as it is in PbTe and Bi₂Te₃.", "With spin–orbit coupling a gap in r²SCAN+rVV10 is usually too narrow, so it needn't be nearer the real one than the gap without.", "The ground state's values with spin–orbit coupling are our DFT code's without it, plus the changes that VASP finds in r²SCAN, since our DFT code can't add it with our PAW files that hold 4f electrons in the core."], "caution": "The crystal's structure or ground state is in some doubt; see the notes after the results.", "structure": {"cell": {"a": 7.809, "b": 13.523, "c": 8.526, "beta": 107.77}, "sites": [["K", "2a", 0, 0, 0], ["K", "4g", 0, 0.3297, 0], ["Er", "2d", 0, 0.5, 0.5], ["Bi", "4h", 0, 0.1662, 0.5], ["Te", "4i", 0.2448, 0, 0.7136], ["Te", "8j", 0.2338, 0.3367, 0.712]], "relaxed_in": "r²SCAN+rVV10", "starting_structure": "a calculated one from the Alexandria database"}, "values": {"electron_mass_mₑ": 0.43, "electron_masses_by_direction_mₑ": {"along b": 0.29, "along a": 0.3, "normal to the ab plane": 9.8}, "electron_density_of_states_mass_mₑ": 0.86, "effective_density_of_conduction_states_at_300_K_per_cm3": 2e+19, "conduction_bottom_at": "zone-boundary point k = (0, 0, 0.5)", "distance_to_the_next_conduction_band_eV": 0.39, "hole_mass_mₑ": 0.93, "hole_masses_by_direction_mₑ": {"along a": 0.63, "along b": 0.65, "normal to the ab plane": 13}, "hole_density_of_states_mass_mₑ": 5.4, "effective_density_of_valence_states_at_300_K_per_cm3": 3.1e+20, "valence_top_at": "zone-boundary point k = (0, 1, 0)", "distance_to_the_next_valence_band_eV": 0.02}, "ground_state": {"method": "r²SCAN+rVV10", "program": "our DFT code", "energy_above_hull_meV_per_atom": 3, "magnetic_order_without_4f_moments": "none"}, "notes_on_the_results": {"notes": ["The remaining notes are on the crystal's structure and ground state.", "The ground state's band edges weren't searched for again with spin–orbit coupling, so its gap with that may be too wide."]}, "run_times": {"this_property": ["Our DFT code, r²SCAN+rVV10 single point with band energies, 6 runs (12 atoms, 3×3×3 k-mesh): from 9 s (bands at 46 k-points) to 88 s (bands at 320 k-points) on 16 vCPUs, summing to 3.5 min.", "BoltzTraP2, band interpolation and Boltzmann transport (12 atoms, 8 bands, 730 irreducible k-points): 27 s on 4 vCPUs (Intel Xeon).", "Together these used 57 vCPU-minutes."]}}